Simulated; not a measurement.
{"series": "Responses to fields and strains: Fluorite oxides with 2 Al on cation sites and 2 Ta on cation sites, in a cell of 32 formula units, as a (001) film at -2% strain", "what_changes": "the host", "about": "These values are gathered from the members' own records, and the series may have further members that aren't given here. A pair of members is compared in the methods that have both. The methods disagree on it if two put it in opposite orders, each by more than any stated margin, and it's otherwise too close to tell if one is within that margin. Signs are counted likewise. A percentage is null where the mean size is within the margin. Agreement between methods doesn't show that they're right.", "quantities": [{"quantity": "the polar phase's static permittivity normal to the film", "methods_and_checks": ["DFT, for one domain at 0 K, from structures that the learned potential PET-MAD proposed. Each functional has its own relaxations. Against measurements, the static permittivity of stress-free cells in r²SCAN+rVV10 had errors of −31 to +145% (8 values) in HfO2 and its alloys and −11 to +27% (6 values) in ZrO2 and its alloys."], "members": [{"member": "Hf0.5Zr0.5O2", "r²SCAN+rVV10": 23.5, "r²SCAN": 24.3, "PBEsol": 24.5, "LDA": 23.0}, {"member": "HfO2", "r²SCAN+rVV10": 21.3, "r²SCAN": 22.0, "PBEsol": 22.2, "LDA": 21.0}, {"member": "ZrO2", "r²SCAN+rVV10": 26.9, "r²SCAN": 28.8, "PBEsol": 28.2, "LDA": 26.6}], "agreement": {"margin": 0.3, "all methods": {"on_each_member's_sign": {"agree": 3, "disagree": 0}, "on_each_pair's_order": {"agree": 3, "disagree": 0}}, "r²SCAN against r²SCAN+rVV10": {"on_each_member's_sign": {"agree": 3, "disagree": 0}, "on_each_pair's_order": {"agree": 3, "disagree": 0}, "mean_difference": 1.13, "mean_absolute_difference_as_percent_of_the_mean_size": 4.7, "mean_absolute_difference_in_changes_between_members_as_percent_of_their_mean_size": 21.4}, "PBEsol against r²SCAN+rVV10": {"on_each_member's_sign": {"agree": 3, "disagree": 0}, "on_each_pair's_order": {"agree": 3, "disagree": 0}, "mean_difference": 1.07, "mean_absolute_difference_as_percent_of_the_mean_size": 4.5, "mean_absolute_difference_in_changes_between_members_as_percent_of_their_mean_size": 7.1}, "LDA against r²SCAN+rVV10": {"on_each_member's_sign": {"agree": 3, "disagree": 0}, "on_each_pair's_order": {"agree": 3, "disagree": 0}, "mean_difference": -0.367, "mean_absolute_difference_as_percent_of_the_mean_size": 1.5, "mean_absolute_difference_in_changes_between_members_as_percent_of_their_mean_size": 3.6}}}, {"quantity": "the polar phase's e33, in C/m²", "methods_and_checks": ["DFT, for one domain at 0 K, from structures that the learned potential PET-MAD proposed. Each functional has its own relaxations. Signs are for an axis along the polarisation, as counted from the fluorite structure. This quantity wasn't checked against measurements in HfO2 or ZrO2."], "members": [{"member": "Hf0.5Zr0.5O2", "r²SCAN+rVV10": -0.87, "r²SCAN": -0.71, "PBEsol": -0.79, "LDA": -1.05}, {"member": "HfO2", "r²SCAN+rVV10": -0.83, "r²SCAN": -0.7, "PBEsol": -0.8, "LDA": -0.99}, {"member": "ZrO2", "r²SCAN+rVV10": -0.9, "r²SCAN": -0.56, "PBEsol": -1.0, "LDA": -1.27}], "agreement": {"margin": 0.015, "all methods": {"on_each_member's_sign": {"agree": 3, "disagree": 0}, "on_each_pair's_order": {"agree": 0, "disagree": 2, "too_close_to_tell": 1}}, "r²SCAN against r²SCAN+rVV10": {"on_each_member's_sign": {"agree": 3, "disagree": 0}, "on_each_pair's_order": {"agree": 0, "disagree": 2, "too_close_to_tell": 1}, "mean_difference": 0.21, "mean_absolute_difference_as_percent_of_the_mean_size": 24.2, "mean_absolute_difference_in_changes_between_members_as_percent_of_their_mean_size": 300.0}, "PBEsol against r²SCAN+rVV10": {"on_each_member's_sign": {"agree": 3, "disagree": 0}, "on_each_pair's_order": {"agree": 2, "disagree": 0, "too_close_to_tell": 1}, "mean_difference": 0.00333, "mean_absolute_difference_as_percent_of_the_mean_size": 8.1, "mean_absolute_difference_in_changes_between_members_as_percent_of_their_mean_size": 257.1}, "LDA against r²SCAN+rVV10": {"on_each_member's_sign": {"agree": 3, "disagree": 0}, "on_each_pair's_order": {"agree": 3, "disagree": 0}, "mean_difference": -0.237, "mean_absolute_difference_as_percent_of_the_mean_size": 27.3, "mean_absolute_difference_in_changes_between_members_as_percent_of_their_mean_size": 300.0}}}, {"quantity": "the polar phase's d33 with its plane clamped, in pm/V", "methods_and_checks": ["DFT, for one domain at 0 K, from structures that the learned potential PET-MAD proposed. Each functional has its own relaxations. Signs are for an axis along the polarisation, as counted from the fluorite structure. This quantity wasn't checked against measurements in HfO2 or ZrO2."], "members": [{"member": "Hf0.5Zr0.5O2", "r²SCAN+rVV10": -2.14, "r²SCAN": -1.75, "PBEsol": -2.01, "LDA": -2.59}, {"member": "HfO2", "r²SCAN+rVV10": -1.98, "r²SCAN": -1.66, "PBEsol": -2.0, "LDA": -2.36}, {"member": "ZrO2", "r²SCAN+rVV10": -2.32, "r²SCAN": -1.4, "PBEsol": -2.62, "LDA": -3.17}], "agreement": {"margin": 0.05, "all methods": {"on_each_member's_sign": {"agree": 3, "disagree": 0}, "on_each_pair's_order": {"agree": 0, "disagree": 2, "too_close_to_tell": 1}}, "r²SCAN against r²SCAN+rVV10": {"on_each_member's_sign": {"agree": 3, "disagree": 0}, "on_each_pair's_order": {"agree": 1, "disagree": 2}, "mean_difference": 0.543, "mean_absolute_difference_as_percent_of_the_mean_size": 25.3, "mean_absolute_difference_in_changes_between_members_as_percent_of_their_mean_size": 176.5}, "PBEsol against r²SCAN+rVV10": {"on_each_member's_sign": {"agree": 3, "disagree": 0}, "on_each_pair's_order": {"agree": 2, "disagree": 0, "too_close_to_tell": 1}, "mean_difference": -0.0633, "mean_absolute_difference_as_percent_of_the_mean_size": 7.0, "mean_absolute_difference_in_changes_between_members_as_percent_of_their_mean_size": 126.5}, "LDA against r²SCAN+rVV10": {"on_each_member's_sign": {"agree": 3, "disagree": 0}, "on_each_pair's_order": {"agree": 3, "disagree": 0}, "mean_difference": -0.56, "mean_absolute_difference_as_percent_of_the_mean_size": 26.1, "mean_absolute_difference_in_changes_between_members_as_percent_of_their_mean_size": 138.2}}}, {"quantity": "the tetragonal phase's static permittivity normal to the film, with its fourfold axis along the film's normal", "methods_and_checks": ["DFT, for one domain at 0 K, from structures that the learned potential PET-MAD proposed. Each functional has its own relaxations. Against measurements, the static permittivity of stress-free cells in r²SCAN+rVV10 had errors of −31 to +145% (8 values) in HfO2 and its alloys and −11 to +27% (6 values) in ZrO2 and its alloys."], "members": [{"member": "Hf0.5Zr0.5O2", "note": "In every method the tetragonal cell has distorted with the cell's own period, and only 32 to 46% of the Hf and Zr that could have eight bonds keep them. That can halve its permittivity.", "r²SCAN+rVV10": 17.4, "r²SCAN": 17.2, "PBEsol": 18.4, "LDA": 18.2}, {"member": "HfO2", "note": "In every method the tetragonal cell has distorted with the cell's own period, and only 18 to 39% of the Hf and Zr that could have eight bonds keep them. That can halve its permittivity.", "r²SCAN+rVV10": 17.0, "r²SCAN": 17.0, "PBEsol": 18.0, "LDA": 18.0}], "agreement": {"margin": 0.2, "all methods": {"on_each_member's_sign": {"agree": 2, "disagree": 0}, "on_each_pair's_order": {"agree": 0, "disagree": 0, "too_close_to_tell": 1}}, "r²SCAN against r²SCAN+rVV10": {"on_each_member's_sign": {"agree": 2, "disagree": 0}, "on_each_pair's_order": {"agree": 0, "disagree": 0, "too_close_to_tell": 1}, "mean_difference": -0.1, "mean_absolute_difference_as_percent_of_the_mean_size": 0.6, "mean_absolute_difference_in_changes_between_members_as_percent_of_their_mean_size": 50.0}, "PBEsol against r²SCAN+rVV10": {"on_each_member's_sign": {"agree": 2, "disagree": 0}, "on_each_pair's_order": {"agree": 1, "disagree": 0}, "mean_difference": 1.0, "mean_absolute_difference_as_percent_of_the_mean_size": 5.8, "mean_absolute_difference_in_changes_between_members_as_percent_of_their_mean_size": 0.0}, "LDA against r²SCAN+rVV10": {"on_each_member's_sign": {"agree": 2, "disagree": 0}, "on_each_pair's_order": {"agree": 0, "disagree": 0, "too_close_to_tell": 1}, "mean_difference": 0.9, "mean_absolute_difference_as_percent_of_the_mean_size": 5.2, "mean_absolute_difference_in_changes_between_members_as_percent_of_their_mean_size": 50.0}}}, {"quantity": "the monoclinic phase's static permittivity normal to the film, with its long axis (when stress-free) along the film's normal and its twofold axis in the film's plane", "methods_and_checks": ["DFT, for one domain at 0 K, from structures that the learned potential PET-MAD proposed. Each functional has its own relaxations. Against measurements, the static permittivity of stress-free cells in r²SCAN+rVV10 had errors of −31 to +145% (8 values) in HfO2 and its alloys and −11 to +27% (6 values) in ZrO2 and its alloys."], "members": [{"member": "Hf0.5Zr0.5O2", "r²SCAN+rVV10": 15.6, "r²SCAN": 15.9, "PBEsol": 16.2, "LDA": 15.4}, {"member": "HfO2", "r²SCAN+rVV10": 14.9, "r²SCAN": 15.2, "PBEsol": 15.5, "LDA": 14.8}, {"member": "ZrO2", "r²SCAN+rVV10": 16.3, "r²SCAN": 16.6, "PBEsol": 16.9, "LDA": 16.0}], "agreement": {"margin": 0.2, "all methods": {"on_each_member's_sign": {"agree": 3, "disagree": 0}, "on_each_pair's_order": {"agree": 3, "disagree": 0}}, "r²SCAN against r²SCAN+rVV10": {"on_each_member's_sign": {"agree": 3, "disagree": 0}, "on_each_pair's_order": {"agree": 3, "disagree": 0}, "mean_difference": 0.3, "mean_absolute_difference_as_percent_of_the_mean_size": 1.9, "mean_absolute_difference_in_changes_between_members_as_percent_of_their_mean_size": 0.0}, "PBEsol against r²SCAN+rVV10": {"on_each_member's_sign": {"agree": 3, "disagree": 0}, "on_each_pair's_order": {"agree": 3, "disagree": 0}, "mean_difference": 0.6, "mean_absolute_difference_as_percent_of_the_mean_size": 3.8, "mean_absolute_difference_in_changes_between_members_as_percent_of_their_mean_size": 0.0}, "LDA against r²SCAN+rVV10": {"on_each_member's_sign": {"agree": 3, "disagree": 0}, "on_each_pair's_order": {"agree": 3, "disagree": 0}, "mean_difference": -0.2, "mean_absolute_difference_as_percent_of_the_mean_size": 1.3, "mean_absolute_difference_in_changes_between_members_as_percent_of_their_mean_size": 14.3}}}]}